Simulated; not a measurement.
{"formula": "TiFeSi", "space_group": "Amm2", "property": "orbital make-up of the electronic states", "method": {"name": "r²SCAN, with Löwdin's projections of the states", "program": "our DFT code", "known_error": "In our tests on 61 crystals, our DFT code and VASP agreed within 0.05 eV on a centre and 1 point on a share nine times in ten, but another choice of orbitals often changes a share by 10 to 60% of itself, and typically moves a centre by 0.1 eV, or by 0.3 for an early metal's d and 0.7 for a metal's p."}, "notes": ["Our DFT code projects the states on free atoms' orbitals, made orthogonal by Löwdin's method, and our own script averages over energy, so counts and shares are approximate.", "A shell's centre is the mean energy of the middle 80% of its filled states, over all its element's atoms, and its marks are the means around their 10% and 90% points. Its count includes its share of the bonds, so a formally empty shell has one too.", "Energies are from the Fermi level, and states are counted down to −12 eV, or −17 for Ti 3d and Si 3p. A shell may have gaps between its marks, so its centre is a mean and needn't be a level. Weight in a distant band can pull a mark far out, and the centre too.", "Densities of states are of both spins, and are converged to about 5%, except beside narrow peaks and in dips. Those at the Fermi level are averaged over about 0.1 eV, so beside a steep edge they take in its tail.", "The rest of the states lies in shells that aren't named, such as most elements' outer s, or in no orbital, as between the atoms. Most metals' empty p shells aren't projected on, so their neighbours' counts and shares take in part of that weight.", "The remaining notes are on the crystal's structure and ground state.", "A non-collinear magnetic order, of which none was calculated, may be lower.", "r²SCAN can give a metal moments that are too large, or that the real one lacks, and can choose the wrong order."], "caution": "The crystal's structure or ground state is in some doubt; see the notes after the results.", "structure": {"cell": {"a": 3.334, "b": 11.167, "c": 6.374}, "sites": [["Ti", "2a", 0, 0, 0], ["Ti", "4d", 0, 0.2038, 0.3875], ["Fe", "2b", 0.5, 0, 0.3347], ["Fe", "4e", 0.5, 0.1276, 0.7146], ["Si", "2a", 0, 0, 0.5903], ["Si", "4e", 0.5, 0.1663, 0.0894]], "relaxed_in": "r²SCAN", "starting_structure": "a measured one from the Crystallography Open Database"}, "values": {"filled_shells": {"Ti 3d": {"electrons_per_atom": 3.0, "centre_eV": -2.11, "lower_mark_eV": -5.4, "upper_mark_eV": -0.5}, "Fe 3d": {"electrons_per_atom": 6.9, "centre_eV": -2.31, "lower_mark_eV": -4.2, "upper_mark_eV": -0.7}, "Si 3p": {"electrons_per_atom": 3.2, "centre_eV": -3.64, "lower_mark_eV": -5.8, "upper_mark_eV": -1.5}}, "states_at_the_fermi_level_per_eV_per_atom": 0.45, "mean_states_per_eV_per_atom_in_ranges_from_the_fermi_level": {"−1.5 to 0 eV": 0.79, "−0.3 to 0 eV": 0.47, "0 to 0.3 eV": 0.47, "0 to 1.5 eV": 0.73}, "shares_at_the_fermi_level_percent": {"Ti 3d": 45, "Fe 3d": 38, "Si 3p": 10, "the rest": 6}, "states_at_the_fermi_level_per_eV_per_atom_of_its_element": {"Ti 3d": 0.61, "Fe 3d": 0.52, "Si 3p": 0.13}}, "ground_state": {"method": "r²SCAN", "program": "our DFT code", "energy_above_hull_meV_per_atom": 0, "magnetic_order": "antiferromagnetic"}, "notes_on_the_results": {"notes": ["Within 1.5 eV of the Fermi level the density of states, per eV and atom and averaged over about 0.1 eV, is highest (1.29) at the upper end of that range. Within 1.5 eV of the Fermi level it is lowest (0.43) at −0.05 eV.", "The remaining notes are on the crystal's structure and ground state.", "The crystal's structure is within 0.1 Å of space group P-62m.", "The crystal's relaxation began in space group Ima2 with 18 atoms in the primitive cell, and ended within 0.03 Å of the higher symmetry of space group Amm2.", "Learned potentials relaxed some other structures of this formula and put them higher, and DFT didn't calculate them, so one may still be lower."]}, "run_times": {"this_property": ["Our DFT code, r²SCAN single point with density of states (36 atoms, 144 k-points, 660-point k-mesh for the density of states, spin-polarised): 17 min on 16 vCPUs (AMD EPYC)."]}}